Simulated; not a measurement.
{"formula": "KBaPuO4", "space_group": "I4mm", "property": "relaxed structure and formation energy", "method": {"name": "r²SCAN+U (U = 1 eV on Pu)", "program": "dft", "known_error": "On 18 oxides and halides of Np and Pu in our tests, each left out of the fit of its elements' energies, it missed measured formation enthalpies by 0.04 eV per atom on average, but, partly against estimated enthalpies, it put some halides 0.05 to 0.27 too low."}, "notes": ["A learned potential took the relaxation's first steps, and DFT finished it. No distortion of lower symmetry was looked for, except any that an order of spins or orbitals brings, so the crystal may be unstable against one.", "The values with spin–orbit coupling rest on a further run, with no atom moved and the spins started along c. All the others leave it out.", "The hull is built from a list of measured and predicted phases of these elements, in the same method. Most of those were relaxed by a learned potential and then loosely by DFT, which in a few left the potential's cell as it was.", "The energies of the metals with a U, and of O₂, F₂ and Cl₂, each have a shift that is fitted to measured formation enthalpies.", "The density takes Pu's mass number as 244.", "A label such as O1 counts that element's sites, in the structure's order.", "The formation energy is relative to bcc K, bcc Ba, Pu's fitted energy and O₂'s fitted energy.", "Our list of phases has no other structure of this formula, so none was compared.", "The moments on plutonium are the spins alone, without the orbital moment, which opposes the spin and is usually as large or larger. The real moments on plutonium, and their order, may be quite different, or they may vanish.", "Plutonium has no stable isotope, so this crystal is radioactive.", "Its gap is called direct or indirect in the zone of the magnetic cell, which is twice as large as the crystal's primitive cell and folds its bands.", "The formation energy isn't corrected for spin–orbit coupling.", "In our tests on NpO₂ and PuO₂, the gap in r²SCAN+U was 0.9 to 1.4 eV too narrow (against the measured gaps in McCleskey et al., J. Appl. Phys. 113, 013515, 2013).", "With spin–orbit coupling a gap in r²SCAN+U is usually too narrow, so it needn't be nearer the real one than the gap without.", "r²SCAN+U can choose the wrong magnetic order, or give one to a crystal that really has none."], "caution": "Some of these results are doubtful; see the notes after them.", "values": {"formation_energy_eV_per_atom": -2.883, "energy_above_hull_meV_per_atom": 0, "band_gap_eV": 1.91, "gap_is_direct": false, "least_direct_gap_eV": 1.92, "density_g_per_cm3": 6.4, "volume_Å3_per_atom": 17.97, "magnetic_order": "antiferromagnetic", "kind_of_order_is_decided_in_this_method": true, "net_moment_μB_per_formula_unit": 0.0, "band_gap_with_spin_orbit_eV": 1.77, "dimensions_of_bonding": 3, "is_polar": true, "nearest_neighbours_Å": {"Pu–O": 2.02, "Ba–O": 2.58, "K–O": 2.65}, "neighbours": {"K": "9 O (1 at 2.65, 4 at 2.98 and 4 at 3.09 Å)", "Ba": "9 O (1 at 2.58, 4 at 2.86 and 4 at 3.09 Å)", "Pu": "6 O (1 at 2.02, 1 at 2.05 and 4 at 2.19 Å) [PuO₆ octahedron, angles 86 to 94°]", "O1": "1 Pu at 2.02 Å, 1 Ba at 2.58 Å and 4 K at 3.09 Å", "O2": "1 Pu at 2.05 Å, 1 K at 2.65 Å and 4 Ba at 3.09 Å", "O3": "2 Pu at 2.19 Å (173° apart), 2 Ba at 2.86 Å and 2 K at 2.98 Å"}, "shortest_distances_of_other_pairs_Å": {"K–Pu": 3.62, "Ba–Pu": 3.68, "K–Ba": 3.88}, "lowest_mixture_of_other_formulas": [{"formula": "BaPuO3", "space_group": "Pnma", "share_of_atoms": 0.476, "formation_energy_eV_per_atom": -3.381, "structure_is_from": "the Materials Project"}, {"formula": "K5PuO6", "space_group": "C2/m", "share_of_atoms": 0.286, "formation_energy_eV_per_atom": -2.103, "structure_is_from": "Alexandria"}, {"formula": "KBa2PuO6", "space_group": "P2_1/c", "share_of_atoms": 0.238, "formation_energy_eV_per_atom": -2.751, "structure_is_from": "Alexandria"}], "energy_above_that_mixture_meV_per_atom": -16}, "structure": {"cell": {"a": 4.368, "c": 13.186}, "sites": [["K", "2a", 0, 0, 0], ["Ba", "2a", 0, 0, 0.2945], ["Pu", "2a", 0, 0, 0.6433], ["O", "2a", 0, 0, 0.4903], ["O", "2a", 0, 0, 0.7988], ["O", "4b", 0, 0.5, 0.1542]], "relaxed_in": "r²SCAN+U (U = 1 eV on Pu)", "before_relaxation": {"source": "a calculated one from the Alexandria database", "space_group": "I4mm", "cell": {"a": 4.388, "c": 13.328}, "sites": [["K", "2a", 0, 0, 0], ["Ba", "2a", 0, 0, 0.2931], ["Pu", "2a", 0, 0, 0.6436], ["O", "2a", 0, 0, 0.4922], ["O", "2a", 0, 0, 0.7979], ["O", "4b", 0, 0.5, 0.1544]]}}, "notes_on_the_results": {"notes": ["Through its 9 O, Ba shares faces with 4 Ba and 4 Pu, and corners with 4 Ba and 1 Pu. Through its 6 O, Pu shares faces with 4 Ba, and corners with 1 Ba and 4 Pu (Pu–O–Pu 173°). That count leaves out K.", "The relaxed crystal is itself among the listed phases, one from Alexandria.", "Occupations of the f shells' natural orbitals, out of 1 for each spin, with U = 1 eV on Pu: Pu, majority 0.99 × 2, 0.98, 0.45, 0.25 × 2, 0.03 and minority 0.28, 0.17 × 2, 0.08 × 2, 0.06, 0.00. These 5f orbitals are found without spin–orbit coupling, which would mix them, so the real states are combinations of them.", "The electrons with a U may settle in several states, and this is the lowest that a search found in this cell. The orbitals with a U have less symmetry than the starting structure, and the atoms were free to follow."]}, "run_times": {"relaxation_and_ground_state": ["The learned potential PET-OMat, first guess at the structure, which DFT may not use (7 atoms): 12 s on 4 vCPUs (AMD EPYC).", "r²SCAN+U single point, 14 runs: from 17 s (7 atoms, 72 k-points, light settings) to 2.0 min (14 atoms, 36 k-points, spin-polarised, light settings) on 4 vCPUs (Intel Xeon), summing to 11 min.", "r²SCAN+U search for the lowest filling of the orbitals, 2 runs (spin-polarised, light settings): 38 s (14 atoms, 12 k-points) and 4.2 min (7 atoms, 32 k-points) on 4 vCPUs (Intel Xeon).", "r²SCAN+U relaxation, 2 runs (7 atoms, 72 k-points, spin-polarised): 3.0 min (6 steps) and 3.9 min (8 steps) on 4 vCPUs (Intel Xeon).", "r²SCAN+U relaxation, 3 runs (spin-polarised): from 83 s (7 atoms, 300 k-points, 2 steps) to 2.9 min (14 atoms, 36 k-points, 8 steps) on 16 vCPUs (Intel Xeon), summing to 6.8 min.", "r²SCAN+U single point with band energies, 2 runs (14 atoms, 150 k-points, spin-polarised): 1.7 min (bands at 49 k-points) and 2.6 min (bands at 115 k-points) on 16 vCPUs (Intel Xeon).", "r²SCAN+U single point with band energies (14 atoms, 24 k-points, bands at 12 k-points, spin-polarised): 1.8 min on 4 vCPUs (Intel Xeon).", "r²SCAN+U+SOC single point with band energies, 2 runs (14 atoms, 24 k-points): 4.3 min (bands at 12 k-points) and 11 min (with a search for the band edges over many further k-points) on 16 vCPUs (Intel Xeon).", "Together these used 8.6 vCPU-hours."]}}